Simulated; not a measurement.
{"capacitor": "A film of polar (Pca2₁) HfO₂ (001), 8 cation planes thick, at the polar bulk's lattice, between SrO-ended SrVO₃(001) electrodes", "model": "It's a periodic stack at 0 K, which starts as one domain with abrupt, coherent interfaces, though the search may move their outermost anions. One slab of the electrode joins the film's top to the next image's bottom, which shorts the capacitor. The cell's area is 26.2 Å², each plane has 2 of the film's cations, and the electrodes are strained onto it. Unless a change is named, the film starts stoichiometric, with each face ending in half of a plane of O, one for each outermost cation. Polarisation is counted from the cubic fluorite's, with every O kept between its two planes of cations.", "method": "Plane-wave PAW DFT in VASP 6.6.1 at 520 eV, with 6 irreducible k-points, Gaussian smearing of 0.15 eV and no spin. For each face the learned potential PET-MAD proposed structures, from a basin-hopping search of the registry and the outermost atoms' places, at one orientation of the electrode. Where it found several low ones, they were ranked by three DFT steps each, in a film of 6 cation planes whose middle was held as in the bulk. The whole stack's atoms and its third cell vector were then relaxed in r²SCAN+rVV10, with PET-MAD proposing the steps. Every other method is a single point on that structure. A barrier is the distance from the Fermi level to the film's band edge, extrapolated to its outermost cations along the straight line of the electrostatic potential at its middle's atoms, whose slope is the field. In a polar (001) fluorite that line is fitted with a tail from each face, which falls to 31% a plane, so its field is the one that the middle would have without the faces' distortions. r²SCAN+rVV10's edges are those of a crystal that repeats the film's middle, on a Γ-centred mesh and without spin–orbit coupling. Each other method's edges are those, moved by its difference from r²SCAN+rVV10 in the bulk. r²SCAN+rVV10, PBEsol, LDA and RPBE, whose gaps are too small, are each self-consistent in the whole stack. The values with HSE06's edges keep r²SCAN+rVV10's potential and Fermi level in the stack. Here HSE06 is also self-consistent in the whole stack, electrode included, on a coarser mesh of 2 irreducible k-points. Its difference from r²SCAN+rVV10 on that mesh is added to r²SCAN+rVV10's values on the usual one. A hybrid isn't reliable in metals, so neither HSE06 value is a reference for the other. As a second code, Quantum ESPRESSO 7.5 repeats PBEsol on the same structure and k-points, with PseudoDojo's norm-conserving pseudopotentials at 84 Ry.", "known_errors": "These ideal interfaces miss our marks against measured ones, which are rough, oxidised and full of defects. Our 52 barriers with HSE06's edges are a mean of 0.6 eV (28%) off, counting three that we couldn't calculate as wholly wrong, and their changes between electrodes 0.47 eV (94%), with 71% of signs right. In GaN the Fermi level always came out too near the valence band, by up to 1.2 eV. In our own tests, HSE06 in the whole stack differed from its edges alone by a mean of 0.15 eV, and by up to 0.7 (25%). An electrode twice as thick moved two stacks' barriers by up to 0.07 eV (3%), and Quantum ESPRESSO matched VASP's PBEsol barriers to a mean of 0.01 eV (under 1%). Faces of nearly the same energy can have very different barriers, and the search can miss a lower one. Between HfO₂, Hf₀.₅Zr₀.₅O₂ and ZrO₂ on one electrode, beyond the usual shift between those films, 30% of the barriers differed by over 0.25 eV (14% of their mean), and the worst by 2.5 eV, which can reverse the change on switching. So such a difference may come from the face that was found, and not from the film or electrode.", "doubts": ["The electrode is strained by up to 7.2%."], "the_film's_bulk": {"lattice": "stress-free", "atoms_in_its_cell": 12, "that_cell's_r²SCAN+rVV10_edges_A": [5.221, 5.012, 5.035], "angles_deg": [90.0, 90.0, 90.0], "gaps_eV": {"r²SCAN+rVV10": 4.95, "LDA": 4.28, "RPBE": 4.54, "TASK": 5.82, "HSE06": 6.12}, "the_polar_phase's_r²SCAN+rVV10_polarisation_across_the_film_uC_per_cm2": 54.8, "its_PBEsol_optical_permittivity": 5.0}, "the_electrodes": {"crystal": "cubic perovskite SrVO₃", "face": "SrO-ended SrVO₃(001)", "r²SCAN+rVV10_bulk_a_b_c_A": [3.82, 3.82, 3.82], "principal_strains_to_fit_the_film_percent": [-3.3, -7.2], "atomic_planes": 7, "atoms_in_its_first_plane": {"O": 2, "Sr": 2}}, "outcome_polarised_upwards": "It stays polar, with 114% of the bulk's polarisation across its middle.", "barriers_at_the_bottom_and_top_eV": {"HSE06's edges on r²SCAN+rVV10's line-up": {"for_electrons": [2.32, 3.21], "for_holes": [3.88, 2.99]}, "r²SCAN+rVV10": {"for_electrons": [1.9, 2.79], "for_holes": [3.13, 2.24]}, "LDA": {"for_electrons": [1.6, 2.49], "for_holes": [2.76, 1.88]}, "RPBE": {"for_electrons": [1.77, 2.69], "for_holes": [2.86, 1.94]}, "HSE06 in the whole stack": {"for_electrons": [2.1, 3.22], "for_holes": [4.1, 2.98]}, "PBEsol in Quantum ESPRESSO": {"for_electrons": [1.66, 2.54], "for_holes": [2.81, 1.93]}}, "upward_field_in_the_film_MV_per_cm": {"r²SCAN+rVV10": 5.1, "LDA": 5.1, "RPBE": 5.3, "HSE06 in the whole stack": 6.5, "PBEsol in Quantum ESPRESSO": 5.0}, "barriers_on_the_coarser_mesh_eV": {"r²SCAN+rVV10": {"for_electrons": [1.94, 2.92], "for_holes": [3.08, 2.11]}, "HSE06": {"for_electrons": [2.14, 3.35], "for_holes": [4.06, 2.85]}}, "notes_on_the_results": {"doubts": ["In this stack, spin moves r²SCAN+rVV10's barriers by up to 0.324 eV (6.6% of its gap), and the voltage across the film from 0.891 to 0.893 V (by 0%)."]}, "run_times": ["search for an interface's structure with the learned potential PET-MAD, 2 runs (58 atoms): 295 to 387 s each on 32 vCPUs (AMD EPYC, Intel Xeon).", "first relaxation of a capacitor with the learned potential PET-MAD, 3 runs (70 to 82 atoms): 14 to 17 s each on 8 vCPUs (AMD EPYC).", "PBEsol single points of a capacitor, and of a crystal that repeats its film's middle, in Quantum ESPRESSO (82 atoms): 1,904 s on 32 vCPUs (AMD EPYC)."]}